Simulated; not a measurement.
{"what": "The least recoil energy that knocks Cl off a surface, as in sputtering and in the ion step of plasma atomic layer etching", "surface": "bare cubic TaN(100), then modified (N replaced by 3 Cl: 4 in the cell, or 5.2 per nm²)", "kick": "It's given to the Cl atom, along the outward normal.", "series": "Other records change the material, its ending, the modifier, its coverage, the kicked atoms or the angle.", "method": "Born–Oppenheimer molecular dynamics in plane-wave PAW DFT, with r²SCAN in VASP, a cutoff of 400 eV and no dipole correction. It has a shifted 2×2 mesh, Gaussian smearing of 0.2 eV, whose free energy it follows, and the PAW files Cl, N and Ta_pv.", "search": "The kicked atoms are given one common velocity, and the rest start still, at 0 K. Velocity Verlet moves them on VASP's forces, with no thermostat and a time step that keeps each move under about 0.1 Å. As bonds stretch, the electrons are solved again from spin-polarised starts, and a lower state is taken. A trial near the threshold then goes back to about where that state became the lower. The energy that it still gains is added to the outward motion of the kicked atoms and their ligands. A trial ends once the leading atom has turned back, or has come clear, with whatever it carries, by 2.5 Å more than the covalent radii's sum and at least 4 Å, or by 0.8 Å less once it's over the whole slab and pulled by under 0.2 eV/Å. One that does neither in 1.6 ps or 700 steps, or that nears the slab's next image, counts as not leaving. One that is clear counts as leaving if it has energy to spare. That is its kinetic energy along the normal, less the binding that remains and the numerical drift of the total energy, of which a hot molecule, or one with atoms that weren't kicked, is charged only its rise's share. The binding comes from the slab and the fragment calculated apart, each neutral and as it stands. Kicks are tried until one that takes it off and one that doesn't lie within 6%. That assumes that a stronger kick never does less, which can fail where the atom runs into others or can take them with it. Where that seemed likely, a weaker kick was tried too.", "limits": "This is one site and one direction, and counts only the first flight. What leaves is taken to be neutral, and the electrons stay in their lowest state that was found. Their total spin is free to change, which a real flight may be too quick for, and would then cost more. There are no vibrations, which would spread the threshold, and no spin–orbit coupling, which would lower it for a heavy open-shell atom. It isn't the ion energy at which sputtering begins, since an ion passes on only part of its energy, and that has to be turned outwards.", "check_against_measurements": "Three thresholds in r²SCAN were checked against electron-beam damage. A threshold's largest part is the energy to free an atom, which was checked by 24 elements' cohesive energies, without zero-point or spin–orbit terms. In r²SCAN those are a mean of 0.36 eV (6%) off, and the differences between elements 0.51 eV (25%), of which 94% have the right sign. The three thresholds meet the marks that were set beforehand, and those differences miss theirs, of 20%. Neither check has a surface of this sort, so it's unchecked.", "slab": "Ta₃₂Cl₁₂N₂₈, over 77 Å². The slab was cut from the bulk crystal, with 4 atomic layers. The lowest 2 are held at the bulk's places. The modified layer is the lowest, in r²SCAN+rVV10 in our DFT code, of those that learned potentials proposed after 20,984 trial structures. A plasma leaves a layer that is less ordered, and often thicker. A plane of 8 Cl lies under all the host's free atoms, and parts them from the held layers by 4.8 Å. So the top is in effect a thin sheet on that plane, which a real surface may not form. A search found a rearranged form of the unmodified surface that r²SCAN+rVV10 puts 0.93 eV a cell lower, which wasn't used. Its lattice is r²SCAN+rVV10's, from our DFT code. Its free atoms were relaxed in r²SCAN in VASP, to a largest force of 0.04 eV/Å.", "threshold_in_r²SCAN": {"eV": 4.9, "between_eV": [4.795, 5.059], "found": "where the spare energy vanishes, by interpolation", "the_Cl_leaves_just_above_it_as": "Cl", "ratio_to_the_frozen_removal_energy": 1.03}, "doubts": ["Some of these results are doubtful; see the notes after them."], "the_kicked_atoms": {"about": "In r²SCAN, before the kick. Bonds are judged by distance, up to 1.25 times the covalent radii's sum, but none is counted between a compound's cations, and only one for an H on a non-metal. Bader's charges scatter by about 0.1 e between like atoms.", "kicked_mass_Da": 35.5, "depth_of_the_Cl_under_the_highest_atom_Å": 0.0, "bonds_to_the_rest_Å": {"Cl–Ta": [2.63, 2.63, 3.34, 3.34]}, "Bader_charges_e": {"the_kicked_Cl": -0.7, "mean_of_the_atoms_that_hold_it": {"Ta": 1.38}}}, "frozen_removal_energy": {"about": "The energy to take the kicked atoms far away with every atom frozen, theirs and the slab's, as single points on the r²SCAN structure. The slab and the free atoms are each neutral, and each the lowest that a few starting spins led to. The other methods start from r²SCAN's electronic states, and only rVV10 has long-range dispersion. Nothing relaxes, so it's more than a desorption energy.", "eV": {"r²SCAN": 4.78, "r²SCAN+rVV10": 4.95, "PBEsol": 4.92, "RPBE": 4.25}, "the_methods": "agree that it costs energy", "spread_eV": 0.7, "spread_%_of_r²SCAN's": 14.6, "moments_in_r²SCAN_μB": {"free Cl": 1, "the slab that is left": 0.16}}, "trials_in_r²SCAN": [{"kick_eV": 4.795, "outcome": "Cl comes clear, but would fall back", "after_fs": 85, "steps_calculated": 36, "highest_rise_Å": 3.01, "kinetic_energy_along_the_normal_eV": 1.06, "binding_that_remains_eV": 1.18, "spare_eV": -0.11, "drift_of_the_total_energy_%_of_the_kick": -0.3}, {"kick_eV": 5.059, "outcome": "Cl leaves", "after_fs": 80, "steps_calculated": 35, "highest_rise_Å": 3.02, "kinetic_energy_along_the_normal_eV": 1.32, "binding_that_remains_eV": 1.17, "spare_eV": 0.16, "drift_of_the_total_energy_%_of_the_kick": -0.3}, {"kick_eV": 6.991, "outcome": "Cl leaves", "after_fs": 60, "steps_calculated": 34, "highest_rise_Å": 3.03, "kinetic_energy_along_the_normal_eV": 3.25, "binding_that_remains_eV": 1.14, "spare_eV": 2.13, "drift_of_the_total_energy_%_of_the_kick": -0.3}], "the_slowest_flight_that_left": {"about": "In r²SCAN, after the kick of 5.059 eV. The rise, the kinetic energy and the pull are along the normal, for the centre of mass of the kicked atoms with any ligands that hung on them, less any that have broken away. Their moment is that within the PAW spheres, which hold only part of it.", "columns": ["fs", "rise_Å", "kinetic_energy_eV", "the_cell's_potential_energy_eV", "pull_back_eV_per_Å", "moment_μB"], "rows": [[10.0, 0.51, 4.53, 0.53, 1.71, 0.0], [21.41, 1.05, 3.56, 1.49, 1.83, 0.0], [34.43, 1.58, 2.66, 2.37, 1.47, 0.0], [46.85, 2.03, 2.08, 2.94, 1.15, 0.0], [63.48, 2.55, 1.59, 3.41, 0.72, 0.0], [80.32, 3.02, 1.32, 3.66, 0.42, 0.0]], "hardest_pull_eV_per_Å": 1.87, "at_a_rise_of_Å": 0.87, "as_Cl_comes_clear": {"angle_from_the_normal_deg": 5, "kinetic_energy_of_its_sideways_motion_eV": 0.01, "kinetic_energy_of_the_slab_eV": 0.06, "largest_move_of_an_atom_of_the_slab_Å": 0.07}}, "least_energy_of_a_particle_that_could_give_the_kick": {"about": "By the kinematics of one elastic head-on collision, from the r²SCAN threshold. They hold only for one direct hit from behind the atom, as by an electron that has crossed a thin foil, and aren't thresholds for a plasma's ions.", "an_ion_eV": {"He": 13.4, "Ne": 5.3, "Ar": 4.92, "Kr": 5.87, "Xe": 7.32}, "an_electron_keV": 73.9}, "tests_of_the_method": {"The frozen removal energy in r²SCAN on a shifted 4×4 mesh": {"eV": 4.75, "difference_eV": -0.03, "difference_%": -0.5}, "The frozen removal energy in r²SCAN with harder or semicore PAW files at 600 eV": {"eV": 4.85, "difference_eV": 0.07, "difference_%": 1.5}}, "structure": {"about": "In Å, with atoms counted from 0.", "cell": [[8.774, 0.0, 0.0], [0.0, 8.774, 0.0], [0.0, 0.0, 25.1]], "symbols": ["Ta", "Ta", "Ta", "Ta", "Ta", "Ta", "Ta", "Ta", "N", "N", "N", "N", "N", "N", "N", "N", "Ta", "Ta", "Ta", "Ta", "Ta", "Ta", "Ta", "Ta", "N", "N", "N", "N", "N", "N", "N", "N", "Ta", "Ta", "N", "N", "Ta", "Ta", "Cl", "Cl", "N", "Cl", "Ta", "Ta", "N", "N", "Ta", "Ta", "Cl", "Cl", "N", "Ta", "Ta", "N", "N", "Ta", "Ta", "Cl", "N", "Ta", "Ta", "N", "N", "Ta", "Ta", "Cl", "Cl", "N", "Cl", "Cl", "Cl", "Cl"], "positions": [[2.194, 4.387, 2.0], [4.387, 6.581, 2.0], [2.194, 0.0, 2.0], [4.387, 2.194, 2.0], [6.581, 4.387, 2.0], [0.0, 6.581, 2.0], [6.581, 0.0, 2.0], [0.0, 2.194, 2.0], [4.387, 4.387, 2.0], [6.581, 6.581, 2.0], [4.387, 0.0, 2.0], [6.581, 2.194, 2.0], [0.0, 4.387, 2.0], [2.194, 6.581, 2.0], [0.0, 0.0, 2.0], [2.194, 2.194, 2.0], [4.387, 4.387, 4.194], [6.581, 6.581, 4.194], [4.387, 0.0, 4.194], [6.581, 2.194, 4.194], [0.0, 4.387, 4.194], [2.194, 6.581, 4.194], [0.0, 0.0, 4.194], [2.194, 2.194, 4.194], [6.581, 4.387, 4.194], [0.0, 6.581, 4.194], [6.581, 0.0, 4.194], [0.0, 2.194, 4.194], [2.194, 4.387, 4.194], [4.387, 6.581, 4.194], [2.194, 0.0, 4.194], [4.387, 2.194, 4.194], [6.584, 2.193, 9.139], [-0.002, 4.384, 9.226], [0.001, 2.184, 9.092], [2.186, 4.386, 9.097], [0.019, 2.123, 11.166], [2.126, 4.366, 11.168], [0.0, 4.385, 6.645], [6.58, 2.192, 6.649], [2.195, 2.191, 11.444], [4.802, 3.97, 13.122], [6.582, -2.196, 9.17], [0.001, -0.003, 9.225], [-0.001, -2.203, 9.092], [2.2, -0.002, 9.093], [-0.019, -2.264, 11.166], [2.262, 0.016, 11.167], [0.0, -0.002, 6.645], [6.58, -2.195, 6.656], [2.194, -2.196, 11.303], [10.966, 2.19, 9.17], [4.387, 4.386, 9.227], [4.388, 2.198, 9.097], [6.573, 4.386, 9.093], [4.369, 2.258, 11.168], [6.512, 4.404, 11.167], [10.969, 2.192, 6.656], [6.581, 2.191, 11.303], [10.965, -2.193, 9.139], [4.387, -0.002, 9.227], [4.386, -2.189, 9.097], [6.588, -0.001, 9.096], [4.406, -2.129, 11.168], [6.648, -0.021, 11.167], [4.389, 0.0, 6.645], [10.969, -2.195, 6.649], [6.58, -2.196, 11.444], [8.36, 0.411, 13.12], [0.415, -3.975, 13.12], [4.385, 4.387, 6.645], [3.973, -0.416, 13.121]], "held_atoms": [0, 1, 2, 3, 4, 5, 6, 7, 8, 9, 10, 11, 12, 13, 14, 15, 16, 17, 18, 19, 20, 21, 22, 23, 24, 25, 26, 27, 28, 29, 30, 31], "kicked_atoms": [68], "direction_of_the_kick": [0, 0, 1], "moves_of_over_0.2_Å_by_the_end_of_the_trial_at_5.059_eV": {"Cl 68": [-0.09, 0.09, 3.02]}}, "notes_on_the_results": {"doubts": ["At 4.795 eV much binding remained where the trajectory stopped, 1.18 eV (25% of the kick). That usually means that the fragment still shares charge with the slab, which r²SCAN exaggerates. Any further loss to the slab is neglected.", "At 5.059 eV much binding remained where the trajectory stopped, 1.17 eV (23% of the kick). That usually means that the fragment still shares charge with the slab, which r²SCAN exaggerates. Any further loss to the slab is neglected."]}, "run_times": ["r²SCAN relaxation in VASP (72 atoms): 2,192 s on 32 vCPUs (Intel Xeon).", "single point in VASP (r²SCAN), 9 runs (71 to 72 atoms): 232 to 1,168 s each on 32 vCPUs (AMD EPYC, Intel Xeon).", "single points of a free atom or molecule in VASP, in several spin states (r²SCAN), 2 runs (1 atoms): 31 to 45 s each on 16 vCPUs (AMD EPYC).", "a leg of a r²SCAN trajectory in VASP, 4 runs (72 atoms): 1,067 to 4,561 s each on 32 vCPUs (AMD EPYC, Intel Xeon).", "single points in VASP (r²SCAN, r²SCAN+rVV10, PBEsol, RPBE), 2 runs (71 to 72 atoms): 318 to 415 s each on 32 vCPUs (AMD EPYC).", "single points of a free atom or molecule in VASP, in several spin states (r²SCAN, r²SCAN+rVV10, PBEsol, RPBE) (1 atoms): 41 s on 16 vCPUs (AMD EPYC).", "r²SCAN single point in VASP, with Bader's charges by critic2 (72 atoms): 288 s on 32 vCPUs (AMD EPYC)."]}